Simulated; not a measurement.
{"material": "amorphous Hf₀.₉Lu₀.₁O₁.₉₅ on Si", "family": "amorphous insulators on silicon, germanium and other cubic channels", "design": {"channel": "Si", "host": "Hf", "guest": "Lu", "share": 0.1, "nitrogen": 0}, "what": "one periodic stack of partly crystallised Hf₀.₉Lu₀.₁O₁.₉₅ and Si(001), with two interfaces", "formula": "Hf34Lu4O90Si88", "method": "A stack is periodic, with two abrupt interfaces on Si(001), and has no native oxide, interlayer, hydrogen or fixed charge. The insulator has just enough extra anions to take the electrons of the faces' cut bonds. The insulator was melted and quenched between the faces by the learned potential PET-MAD, with every mass set to 25 u, under restraints that keep the channel whole, its back bonds free of anions, the anions apart and the film unpolarised. Then r²SCAN relaxed it for up to about eight steps at one k-point, with the channel's inner planes held, and lined up the two sides by the potentials at their atoms. The insulator's edges are medians over 6 cells of the glass alone, which PET-MAD quenched and r²SCAN relaxed. They are from PBE0 with 1/ε∞ of exact exchange, in one snapshot of PET-MAD's zero-point and 300 K vibrations. The channel's edges are HSE06's at r²SCAN's lattice, with the valence edge raised as spin–orbit coupling raises r²SCAN's. The code is our DFT code, but for the channel's lattice and spin–orbit shift and the glass's ε∞, which are VASP's.", "check_against_measurements": {"summary": "This method failed its check, against internal photoemission from one group on 12 channels and photoemission from seven groups on silicon. Between channels, a change in the insulator's conduction edge over the channel's valence edge was 0.68 eV off (root mean square), where 0.5 was allowed and predicting no change gives 0.70. A change of insulator was 0.69 eV off for electrons, against 0.64, and 0.87 for holes, against 0.92. Without silica, both were about twice as far off as predicting no change. Against internal photoemission, the conduction edges of insulators other than silica lay 0.5 eV too low on silicon, on average, and 0.5 eV too high on germanium. Barriers for holes were 0.7 eV too high on average, and Al₂O₃'s and HfO₂'s on silicon 0.9 to 2.3 eV too high. Nine of the alloy channels weren't compared, SiGe among them. The channel's gap, which the barrier for electrons subtracts, is unchecked, as are the density, the permittivity and the bonds.", "properties": {}}, "caveats": ["The potential feels no long-range field, and it sets where the ions near the interface end up, and so the interface's dipole. Melting eight pairs again in r²SCAN moved their mean barriers by up to 0.7 eV, and the standard errors leave that out.", "A stack has a gap if r²SCAN gives it over 0.3 eV at its one k-point. The others are averaged in, and the mean is unsound if they are the majority.", "By our own rule, a cell is partly crystallised if its cations' strongest Bragg peak is over half a perfect crystal's. Glassy ones have 0.15 to 0.4 of it, and some lie between.", "The hybrid's gaps of these glasses can miss those of real films by about 2 eV either way. Silica's is 9.9 eV against a measured 8.9 (Afanas'ev and Stesmans, 2000)."], "against_photoemission": "This very pair wasn't compared. In the check's HfO₂ on Si, the insulator's conduction edge over the channel's valence edge is 0.65 eV below the median of 3 series of measurements (whose values span 0.1 eV), and the barrier for holes is 1.12 eV above the median of 6 series of measurements (whose values span 0.6 eV). In the check's Hf₀.₉Si₀.₁O₂ on Si, the insulator's conduction edge over the channel's valence edge is 0.25 eV below one group's measured value, and the barrier for holes is 0.63 eV above one group's measured value. This design may miss by another amount.", "this_stack": {"electron_barrier_ev": 1.509, "hole_barrier_ev": 3.565, "r2scan_gap_at_one_k_point_ev": 1.053}, "mean_of_all_stacks": {"electron_barrier_ev": 1.432, "hole_barrier_ev": 3.639, "percent_with_a_gap": 100.0}, "partly_crystallised": true, "strongest_bragg_peak_of_the_cations": 0.609, "mean_atom_of_the_channel_faces": {"bonds_to_insulator_anions": 2.0, "bonds_to_insulator_cations": 0.0, "bonds_along_the_face": 0.0, "share_with_under_four_bonds": 0.0}, "largest_force_left_ev_angstrom": 0.059, "quench_ps": 13.8, "structure_from_learned_potential": {"lattice_angstrom": [[10.88, 0.0, 0.0], [0.0, 10.88, 0.0], [0.0, 0.0, 30.396]], "sites_fractional": [["Si", 0.9614, 0.975, 0.4508], ["Si", 0.2631, 0.2685, 0.4523], ["Si", 0.9621, 0.4725, 0.449], ["Si", 0.2671, 0.7788, 0.4467], ["Si", 0.4625, 0.9962, 0.4579], ["Si", 0.7629, 0.2607, 0.4441], ["Si", 0.4628, 0.4864, 0.4477], ["Si", 0.7613, 0.7565, 0.4492], ["Si", 0.1184, 0.3733, 0.4071], ["Si", 0.3704, 0.1302, 0.4054], ["Si", 0.1176, 0.8811, 0.4051], ["Si", 0.3684, 0.6316, 0.402], ["Si", 0.6161, 0.3771, 0.4049], ["Si", 0.8727, 0.1207, 0.4018], ["Si", 0.6152, 0.88, 0.4108], ["Si", 0.8695, 0.6214, 0.4024], ["Si", 0.0016, 0.247, 0.359], ["Si", 0.2463, 0.0027, 0.3596], ["Si", 0.0003, 0.7483, 0.3592], ["Si", 0.244, 0.4985, 0.3595], ["Si", 0.4982, 0.2486, 0.3589], ["Si", 0.7421, 0.996, 0.3599], ["Si", 0.5024, 0.7532, 0.3599], ["Si", 0.7436, 0.4984, 0.3582], ["Si", 0.125, 0.125, 0.3132], ["Si", 0.375, 0.375, 0.3132], ["Si", 0.125, 0.625, 0.3132], ["Si", 0.375, 0.875, 0.3132], ["Si", 0.625, 0.125, 0.3132], ["Si", 0.875, 0.375, 0.3132], ["Si", 0.625, 0.625, 0.3132], ["Si", 0.875, 0.875, 0.3132], ["Si", 0.0, 0.0, 0.2684], ["Si", 0.25, 0.25, 0.2684], ["Si", 0.0, 0.5, 0.2684], ["Si", 0.25, 0.75, 0.2684], ["Si", 0.5, 0.0, 0.2684], ["Si", 0.75, 0.25, 0.2684], ["Si", 0.5, 0.5, 0.2684], ["Si", 0.75, 0.75, 0.2684], ["Si", 0.125, 0.375, 0.2237], ["Si", 0.375, 0.125, 0.2237], ["Si", 0.125, 0.875, 0.2237], ["Si", 0.375, 0.625, 0.2237], ["Si", 0.625, 0.375, 0.2237], ["Si", 0.875, 0.125, 0.2237], ["Si", 0.625, 0.875, 0.2237], ["Si", 0.875, 0.625, 0.2237], ["Si", 0.0, 0.25, 0.179], ["Si", 0.25, 0.0, 0.179], ["Si", 0.0, 0.75, 0.179], ["Si", 0.25, 0.5, 0.179], ["Si", 0.5, 0.25, 0.179], ["Si", 0.75, 0.0, 0.179], ["Si", 0.5, 0.75, 0.179], ["Si", 0.75, 0.5, 0.179], ["Si", 0.125, 0.125, 0.1342], ["Si", 0.375, 0.375, 0.1342], ["Si", 0.125, 0.625, 0.1342], ["Si", 0.375, 0.875, 0.1342], ["Si", 0.625, 0.125, 0.1342], ["Si", 0.875, 0.375, 0.1342], ["Si", 0.625, 0.625, 0.1342], ["Si", 0.875, 0.875, 0.1342], ["Si", 0.0029, 0.0003, 0.0891], ["Si", 0.2576, 0.2424, 0.0898], ["Si", 0.9955, 0.5039, 0.0882], ["Si", 0.2461, 0.7536, 0.088], ["Si", 0.4979, 0.0024, 0.0869], ["Si", 0.7504, 0.2513, 0.088], ["Si", 0.5037, 0.4976, 0.0912], ["Si", 0.7495, 0.7478, 0.0871], ["Si", 0.1293, 0.3725, 0.0507], ["Si", 0.3757, 0.1226, 0.038], ["Si", 0.1186, 0.8742, 0.0403], ["Si", 0.3834, 0.6283, 0.049], ["Si", 0.6209, 0.3743, 0.0435], ["Si", 0.8883, 0.1356, 0.0446], ["Si", 0.6238, 0.8782, 0.0426], ["Si", 0.8692, 0.6198, 0.0384], ["Si", 0.0358, 0.2473, 0.9987], ["Si", 0.2214, 0.0197, 0.9948], ["Si", 0.9673, 0.7718, 0.9943], ["Si", 0.2726, 0.48, 0.0109], ["Si", 0.4806, 0.2767, 0.9942], ["Si", 0.7774, 0.9909, 0.0053], ["Si", 0.5132, 0.733, 0.9985], ["Si", 0.7146, 0.5152, 0.9947], ["O", 0.3969, 0.8042, 0.7379], ["O", 0.4722, 0.8607, 0.8401], ["O", 0.8273, 0.8287, 0.7675], ["Lu", 0.7832, 0.0023, 0.7381], ["O", 0.426, 0.272, 0.5561], ["O", 0.3448, 0.4761, 0.6385], ["O", 0.016, 0.0517, 0.806], ["O", 0.2283, 0.1991, 0.4979], ["O", 0.7364, 0.6396, 0.5915], ["O", 0.3885, 0.3358, 0.7602], ["O", 0.7494, 0.9384, 0.8737], ["O", 0.9276, 0.6234, 0.775], ["Hf", 0.5429, 0.87, 0.6969], ["O", 0.2142, 0.7161, 0.6615], ["O", 0.155, 0.5412, 0.7883], ["O", 0.867, 0.2185, 0.6642], ["O", 0.6724, 0.6128, 0.7888], ["O", 0.903, 0.747, 0.6741], ["Hf", 0.3018, 0.115, 0.551], ["O", 0.0069, 0.9898, 0.8972], ["O", 0.0137, 0.6038, 0.5963], ["Hf", 0.6538, 0.5658, 0.5394], ["O", 0.8522, 0.4928, 0.7098], ["O", 0.6701, 0.1395, 0.5895], ["O", 0.9883, 0.9927, 0.7172], ["O", 0.4713, 0.071, 0.5065], ["O", 0.1809, 0.2351, 0.7966], ["Hf", 0.6006, 0.2102, 0.5365], ["Hf", 0.1019, 0.134, 0.7506], ["Hf", 0.2777, 0.8481, 0.6117], ["O", 0.1737, 0.5081, 0.7061], ["O", 0.5012, 0.5581, 0.5794], ["O", 0.5397, 0.2563, 0.9447], ["O", 0.8357, 0.9187, 0.5926], ["Hf", 0.8041, 0.3027, 0.7231], ["Hf", 0.1059, 0.0989, 0.861], ["O", 0.3715, 0.3825, 0.9876], ["Hf", 0.3838, 0.4492, 0.5455], ["O", 0.7158, 0.6789, 0.492], ["O", 0.4271, 0.5399, 0.7168], ["Hf", 0.3482, 0.2527, 0.8225], ["O", 0.439, 0.26, 0.6774], ["O", 0.7327, 0.074, 0.9644], ["Hf", 0.0552, 0.2318, 0.6462], ["O", 0.3932, 0.0163, 0.6018], ["Hf", 0.844, 0.5672, 0.8311], ["O", 0.8604, 0.3659, 0.4613], ["O", 0.2166, 0.5515, 0.9683], ["Hf", 0.1616, 0.6401, 0.8442], ["O", 0.4974, 0.5206, 0.9094], ["Hf", 0.1756, 0.558, 0.6253], ["O", 0.7851, 0.7095, 0.8653], ["O", 0.6814, 0.1619, 0.7065], ["Lu", 0.0418, 0.8591, 0.7854], ["Hf", 0.37, 0.9285, 0.7883], ["O", 0.0822, 0.398, 0.6356], ["Hf", 0.3452, 0.6005, 0.9247], ["O", 0.8633, 0.8818, 0.9819], ["Hf", 0.2763, 0.6592, 0.7474], ["O", 0.9967, 0.0263, 0.4991], ["O", 0.742, 0.4272, 0.854], ["Hf", 0.3602, 0.9023, 0.8977], ["O", 0.9919, 0.7338, 0.9433], ["O", 0.3605, 0.3829, 0.4704], ["O", 0.2053, 0.7059, 0.4867], ["Hf", 0.9103, 0.8348, 0.8957], ["O", 0.8906, 0.3966, 0.79], ["O", 0.2125, 0.4832, 0.5574], ["Hf", 0.828, 0.2668, 0.8317], ["Hf", 0.3338, 0.1076, 0.6551], ["O", 0.6838, 0.2119, 0.8706], ["Hf", 0.0207, 0.4775, 0.7469], ["O", 0.2716, 0.0083, 0.8506], ["O", 0.0038, 0.5294, 0.4954], ["O", 0.0031, 0.2928, 0.7257], ["O", 0.8102, 0.173, 0.7756], ["O", 0.4915, 0.5438, 0.4972], ["Hf", 0.0994, 0.6407, 0.5336], ["O", 0.0602, 0.8529, 0.6162], ["O", 0.4409, 0.1166, 0.7917], ["Hf", 0.0092, 0.9619, 0.5603], ["O", 0.004, 0.5206, 0.8649], ["Hf", 0.5206, 0.1973, 0.7335], ["O", 0.1037, 0.7446, 0.7338], ["O", 0.1253, 0.1329, 0.9847], ["O", 0.6347, 0.6972, 0.6957], ["O", 0.3856, 0.5977, 0.7985], ["O", 0.7281, 0.4462, 0.9476], ["Lu", 0.6587, 0.8121, 0.8196], ["Hf", 0.8869, 0.7373, 0.604], ["O", 0.4959, 0.004, 0.9172], ["O", 0.9706, 0.1085, 0.6023], ["O", 0.4342, 0.7576, 0.9528], ["O", 0.7085, 0.9471, 0.6736], ["O", 0.0203, 0.7681, 0.8482], ["Hf", 0.6566, 0.0643, 0.9076], ["O", 0.2572, 0.9633, 0.9477], ["Hf", 0.5201, 0.4889, 0.7829], ["O", 0.631, 0.3576, 0.7481], ["Lu", 0.5019, 0.6091, 0.6485], ["O", 0.2183, 0.1858, 0.6063], ["O", 0.0236, 0.3322, 0.9545], ["O", 0.3645, 0.8824, 0.4663], ["Hf", 0.3195, 0.3932, 0.6977], ["O", 0.7009, 0.1818, 0.4836], ["O", 0.9823, 0.2513, 0.8665], ["O", 0.8616, 0.8647, 0.4602], ["Hf", 0.0752, 0.8492, 0.6817], ["O", 0.2014, 0.2097, 0.6937], ["O", 0.4473, 0.7936, 0.6435], ["Hf", 0.7888, 0.0692, 0.6291], ["O", 0.2144, 0.9931, 0.7585], ["O", 0.2426, 0.6972, 0.5782], ["Hf", 0.8005, 0.673, 0.7251], ["O", 0.4524, 0.0369, 0.7019], ["O", 0.6544, 0.3849, 0.5377], ["Hf", 0.0948, 0.381, 0.8972], ["O", 0.2359, 0.5004, 0.8819], ["O", 0.2305, 0.7805, 0.8019], ["O", 0.4885, 0.371, 0.8372], ["O", 0.1986, 0.9606, 0.5577], ["O", 0.6211, 0.6325, 0.9873], ["O", 0.2206, 0.9635, 0.6641], ["O", 0.9757, 0.7799, 0.5421], ["Hf", 0.6094, 0.385, 0.9009], ["O", 0.2735, 0.7342, 0.8883], ["O", 0.6024, 0.9238, 0.7607], ["O", 0.2233, 0.25, 0.8796]]}, "structure_after_r2scan": {"lattice_angstrom": [[10.88, 0.0, 0.0], [0.0, 10.88, 0.0], [0.0, 0.0, 30.396]], "sites_fractional": [["Si", 0.9613, 0.9746, 0.45], ["Si", 0.261, 0.2641, 0.4491], ["Si", 0.9634, 0.4758, 0.4475], ["Si", 0.2695, 0.7809, 0.4463], ["Si", 0.463, 0.9995, 0.4562], ["Si", 0.7642, 0.2652, 0.4434], ["Si", 0.4605, 0.4819, 0.4502], ["Si", 0.76, 0.7586, 0.4476], ["Si", 0.1168, 0.3734, 0.4062], ["Si", 0.3696, 0.1284, 0.4033], ["Si", 0.1175, 0.8805, 0.4052], ["Si", 0.3713, 0.631, 0.4036], ["Si", 0.6155, 0.3798, 0.4055], ["Si", 0.8724, 0.1222, 0.4019], ["Si", 0.6151, 0.8828, 0.4105], ["Si", 0.869, 0.6236, 0.4017], ["Si", 0.0007, 0.2472, 0.3583], ["Si", 0.2458, 0.0003, 0.3586], ["Si", 0.0005, 0.7486, 0.3586], ["Si", 0.2456, 0.4992, 0.3598], ["Si", 0.4992, 0.2499, 0.3587], ["Si", 0.7429, 0.9967, 0.3596], ["Si", 0.5024, 0.7532, 0.3599], ["Si", 0.7439, 0.4986, 0.358], ["Si", 0.125, 0.125, 0.3132], ["Si", 0.375, 0.375, 0.3132], ["Si", 0.125, 0.625, 0.3132], ["Si", 0.375, 0.875, 0.3132], ["Si", 0.625, 0.125, 0.3132], ["Si", 0.875, 0.375, 0.3132], ["Si", 0.625, 0.625, 0.3132], ["Si", 0.875, 0.875, 0.3132], ["Si", 0.0, 0.0, 0.2684], ["Si", 0.25, 0.25, 0.2684], ["Si", 0.0, 0.5, 0.2684], ["Si", 0.25, 0.75, 0.2684], ["Si", 0.5, 0.0, 0.2684], ["Si", 0.75, 0.25, 0.2684], ["Si", 0.5, 0.5, 0.2684], ["Si", 0.75, 0.75, 0.2684], ["Si", 0.125, 0.375, 0.2237], ["Si", 0.375, 0.125, 0.2237], ["Si", 0.125, 0.875, 0.2237], ["Si", 0.375, 0.625, 0.2237], ["Si", 0.625, 0.375, 0.2237], ["Si", 0.875, 0.125, 0.2237], ["Si", 0.625, 0.875, 0.2237], ["Si", 0.875, 0.625, 0.2237], ["Si", 0.0, 0.25, 0.179], ["Si", 0.25, 0.0, 0.179], ["Si", 0.0, 0.75, 0.179], ["Si", 0.25, 0.5, 0.179], ["Si", 0.5, 0.25, 0.179], ["Si", 0.75, 0.0, 0.179], ["Si", 0.5, 0.75, 0.179], ["Si", 0.75, 0.5, 0.179], ["Si", 0.125, 0.125, 0.1342], ["Si", 0.375, 0.375, 0.1342], ["Si", 0.125, 0.625, 0.1342], ["Si", 0.375, 0.875, 0.1342], ["Si", 0.625, 0.125, 0.1342], ["Si", 0.875, 0.375, 0.1342], ["Si", 0.625, 0.625, 0.1342], ["Si", 0.875, 0.875, 0.1342], ["Si", 0.0049, 0.9989, 0.0889], ["Si", 0.262, 0.2406, 0.0893], ["Si", 0.0013, 0.5004, 0.0883], ["Si", 0.2485, 0.7497, 0.0872], ["Si", 0.5006, 0.0008, 0.0872], ["Si", 0.754, 0.2486, 0.0884], ["Si", 0.5006, 0.4981, 0.0895], ["Si", 0.7522, 0.7459, 0.0883], ["Si", 0.1327, 0.3673, 0.049], ["Si", 0.3854, 0.1237, 0.0367], ["Si", 0.1247, 0.874, 0.0405], ["Si", 0.3772, 0.6239, 0.0431], ["Si", 0.6277, 0.3743, 0.0446], ["Si", 0.8896, 0.1322, 0.0437], ["Si", 0.6269, 0.8742, 0.0436], ["Si", 0.8779, 0.6226, 0.0405], ["Si", 0.0421, 0.2358, 0.9982], ["Si", 0.2332, 0.0145, 0.9954], ["Si", 0.9733, 0.7733, 0.9956], ["Si", 0.2732, 0.4655, 0.0042], ["Si", 0.4985, 0.2771, 0.993], ["Si", 0.7785, 0.9852, 0.0056], ["Si", 0.5224, 0.7291, 0.9982], ["Si", 0.7272, 0.5169, 0.9993], ["O", 0.4077, 0.8106, 0.7374], ["O", 0.4838, 0.853, 0.8385], ["O", 0.8378, 0.838, 0.7685], ["Lu", 0.795, 0.0142, 0.7401], ["O", 0.4298, 0.2778, 0.5562], ["O", 0.352, 0.4762, 0.6318], ["O", 0.0263, 0.0465, 0.803], ["O", 0.2287, 0.1952, 0.4956], ["O", 0.753, 0.6408, 0.5883], ["O", 0.3863, 0.3456, 0.7573], ["O", 0.7613, 0.9355, 0.8754], ["O", 0.934, 0.6328, 0.7735], ["Hf", 0.5529, 0.8832, 0.6977], ["O", 0.2298, 0.7236, 0.6643], ["O", 0.1572, 0.5487, 0.7814], ["O", 0.863, 0.2288, 0.662], ["O", 0.6643, 0.6319, 0.7802], ["O", 0.9091, 0.7537, 0.6749], ["Hf", 0.3065, 0.1214, 0.549], ["O", 0.0264, 0.9741, 0.889], ["O", 0.0212, 0.6074, 0.5971], ["Hf", 0.6591, 0.5673, 0.5389], ["O", 0.8509, 0.4998, 0.7105], ["O", 0.6786, 0.139, 0.5876], ["O", 0.9927, 0.015, 0.7108], ["O", 0.4731, 0.075, 0.5049], ["O", 0.1926, 0.2271, 0.799], ["Hf", 0.6051, 0.2159, 0.5364], ["Hf", 0.113, 0.1351, 0.75], ["Hf", 0.2844, 0.8559, 0.6114], ["O", 0.1788, 0.5159, 0.6998], ["O", 0.5162, 0.578, 0.5817], ["O", 0.5644, 0.2624, 0.944], ["O", 0.8441, 0.9199, 0.5923], ["Hf", 0.8052, 0.3079, 0.7204], ["Hf", 0.1255, 0.0977, 0.8572], ["O", 0.3887, 0.3819, 0.9835], ["Hf", 0.388, 0.4577, 0.5586], ["O", 0.7104, 0.6795, 0.4898], ["O", 0.4269, 0.5497, 0.7129], ["Hf", 0.3619, 0.2745, 0.8235], ["O", 0.4471, 0.2682, 0.6754], ["O", 0.7243, 0.0624, 0.9648], ["Hf", 0.0581, 0.2361, 0.6472], ["O", 0.3999, 0.0236, 0.6004], ["Hf", 0.9093, 0.5745, 0.8359], ["O", 0.8614, 0.3704, 0.4611], ["O", 0.2181, 0.5037, 0.9546], ["Hf", 0.2159, 0.6215, 0.8386], ["O", 0.5329, 0.5236, 0.906], ["Hf", 0.1779, 0.5658, 0.6268], ["O", 0.8032, 0.705, 0.8626], ["O", 0.684, 0.1657, 0.7119], ["Lu", 0.0458, 0.8469, 0.79], ["Hf", 0.3786, 0.9318, 0.7897], ["O", 0.0876, 0.3996, 0.6341], ["Hf", 0.3753, 0.5834, 0.9241], ["O", 0.8688, 0.8812, 0.9812], ["Hf", 0.2782, 0.6736, 0.7404], ["O", 0.9987, 0.0256, 0.4984], ["O", 0.7899, 0.44, 0.859], ["Hf", 0.3758, 0.894, 0.8983], ["O", 0.0013, 0.7316, 0.9449], ["O", 0.3597, 0.3739, 0.4635], ["O", 0.2114, 0.7113, 0.4881], ["Hf", 0.9231, 0.8274, 0.8958], ["O", 0.9332, 0.4101, 0.7946], ["O", 0.2131, 0.4868, 0.557], ["Hf", 0.8617, 0.2786, 0.8336], ["Hf", 0.341, 0.1153, 0.6531], ["O", 0.7169, 0.2212, 0.8722], ["Hf", 0.0244, 0.4836, 0.7417], ["O", 0.2789, 0.9876, 0.85], ["O", 0.0081, 0.5357, 0.4934], ["O", 0.0087, 0.2998, 0.7224], ["O", 0.829, 0.1932, 0.7756], ["O", 0.4859, 0.5282, 0.5018], ["Hf", 0.106, 0.6394, 0.5329], ["O", 0.0719, 0.8536, 0.6165], ["O", 0.4456, 0.1298, 0.7939], ["Hf", 0.0164, 0.9628, 0.5592], ["O", 0.0609, 0.5112, 0.868], ["Hf", 0.5204, 0.2057, 0.734], ["O", 0.108, 0.7587, 0.7328], ["O", 0.1328, 0.1226, 0.9834], ["O", 0.6416, 0.7101, 0.6924], ["O", 0.378, 0.5957, 0.7966], ["O", 0.7553, 0.4498, 0.9523], ["Lu", 0.6713, 0.81, 0.8194], ["Hf", 0.8952, 0.7404, 0.6049], ["O", 0.5028, 0.0174, 0.907], ["O", 0.9791, 0.1086, 0.6035], ["O", 0.4557, 0.7537, 0.9498], ["O", 0.7194, 0.9605, 0.6751], ["O", 0.0336, 0.7368, 0.8488], ["Hf", 0.6687, 0.0692, 0.9053], ["O", 0.2756, 0.9552, 0.9489], ["Hf", 0.5267, 0.5013, 0.7779], ["O", 0.6307, 0.3733, 0.7414], ["Lu", 0.5051, 0.6269, 0.6492], ["O", 0.2247, 0.1927, 0.6058], ["O", 0.0332, 0.3178, 0.9535], ["O", 0.3655, 0.8862, 0.4656], ["Hf", 0.3246, 0.396, 0.6948], ["O", 0.7044, 0.1876, 0.4838], ["O", 0.0121, 0.2503, 0.8683], ["O", 0.8617, 0.8646, 0.4605], ["Hf", 0.0773, 0.8647, 0.6815], ["O", 0.2106, 0.2194, 0.6933], ["O", 0.4552, 0.8115, 0.6437], ["Hf", 0.7981, 0.0716, 0.6273], ["O", 0.2282, 0.9995, 0.7558], ["O", 0.2528, 0.6987, 0.5805], ["Hf", 0.7998, 0.6802, 0.7271], ["O", 0.458, 0.0471, 0.7022], ["O", 0.665, 0.387, 0.5415], ["Hf", 0.1377, 0.3767, 0.9034], ["O", 0.2932, 0.4774, 0.8741], ["O", 0.242, 0.7828, 0.7997], ["O", 0.5163, 0.381, 0.8296], ["O", 0.2048, 0.9656, 0.5575], ["O", 0.6304, 0.6287, 0.9876], ["O", 0.2271, 0.9728, 0.6629], ["O", 0.9848, 0.782, 0.5429], ["Hf", 0.6522, 0.3921, 0.9032], ["O", 0.3011, 0.7168, 0.8883], ["O", 0.6137, 0.9309, 0.7612], ["O", 0.2525, 0.2386, 0.8808]]}, "definitions": "The barrier for holes is the channel's valence edge less the insulator's, and that for electrons is the insulator's conduction edge less the channel's. By our own rule, the glass's valence edge passes over one filled level for every 20 anions, which in oxides usually puts it 0.2 to 0.7 eV under the highest, and with nitrogen can put it further. Its conduction edge passes over up to as many empty levels that are spread over fewer than ten atoms.", "run_times": ["r²SCAN and HSE06 on the channel's crystal in our DFT code (8 atoms): 26 s on 16 vCPUs (Intel Xeon).", "melt, quench and vibrations of the glass with PET-MAD, 6 runs (106 atoms): 2,102 to 2,278 s each on 4 vCPUs (AMD EPYC).", "r²SCAN relaxation of the glass in our DFT code, 6 runs (106 atoms): 373 to 878 s each on 16 vCPUs (AMD EPYC, Intel Xeon).", "levels of the glass in our DFT code, once with HSE06 and twice with dielectric-dependent PBE0, 6 runs (106 atoms): 499 to 894 s each on 16 vCPUs (AMD EPYC, Intel Xeon).", "melt and quench of the insulator on the channel with PET-MAD, 10 runs (216 atoms): 891 to 3,690 s each on 16 vCPUs (AMD EPYC).", "r²SCAN relaxation of the stack in our DFT code, 10 runs (216 atoms): 220 to 406 s each on 16 vCPUs (Intel Xeon)."]}